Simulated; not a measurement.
{"formula": "Ca2LaIn9", "space_group": "P4/mmm", "property": "plasma frequency and Fermi velocity", "method": {"name": "r²SCAN", "program": "The DFT code and BoltzTraP2 26.3.1", "known_error": "In our tests on 28 metals, its plasma frequencies missed the measured ones by 13% in the median and were mostly too high, most of all in the magnets Fe and FeSn, at 1.7 and 2.6 times the measured."}, "notes": ["BoltzTraP2 interpolated the bands from 462 irreducible k-points. The sums over the Fermi surface are at 300 K, without spin–orbit coupling. The plasma frequency is Drude's, unscreened. All electrons are taken to have one mean free path λ, which isn't calculated. Correlations that make electrons heavier are left out."], "values": {"plasma_frequency_eV": 5.64, "rms_fermi_velocity_1e5_m_per_s": 8.28, "resistivity_times_mean_free_path_1e-16_ohm_m2": 13.6, "lowest_plasma_frequency_eV": 5.33, "highest_plasma_frequency_eV": 5.79, "resistivity_times_mean_free_path_along_best_axis_1e-16_ohm_m2": 13.2, "resistivity_times_mean_free_path_along_worst_axis_1e-16_ohm_m2": 14.7}, "structure": {"cell": {"a": 4.706, "c": 14.161}, "sites": [["Ca", "2g", 0, 0, 0.3361], ["La", "1a", 0, 0, 0], ["In", "1c", 0.5, 0.5, 0], ["In", "2e", 0, 0.5, 0.5], ["In", "2h", 0.5, 0.5, 0.3334], ["In", "4i", 0, 0.5, 0.1721]], "relaxed_in": "r²SCAN", "starting_structure": "a calculated one from the Alexandria database"}, "ground_state": {"method": "r²SCAN", "program": "dft", "energy_above_hull_meV_per_atom": 32, "magnetic_order": "none"}, "notes_on_the_results": {"notes": ["The plasma frequency is 5.79 eV in the ab plane and 5.33 along c, with a root mean square of 5.64. On their own k-mesh, these sums have 0.46 states per eV and atom at the Fermi level.", "The resistivity times λ is 13.2 × 10⁻¹⁶ Ω m² in the ab plane and 14.7 along c, with a harmonic mean of 13.6."]}, "run_times": {"this_property": ["r²SCAN single point with band energies (12 atoms, 144 k-points, bands at 40 k-points): 27 s on 4 vCPUs (AMD EPYC).", "r²SCAN single point with band energies, 6 runs (12 atoms, 144 k-points): from 14 s (bands at 84 k-points) to 41 s (bands at 320 k-points) on 16 vCPUs (AMD EPYC), summing to 2.8 min.", "BoltzTraP2, band interpolation and Boltzmann transport, 4 runs (12 atoms, 8 bands): from 6 s (40 irreducible k-points) to 13 s (462 irreducible k-points) on 4 vCPUs (AMD EPYC), summing to 38 s.", "Together these used 49 vCPU-minutes."]}}